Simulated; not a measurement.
{"formula": "C3H4BN2Cl3", "space_group": "P-1", "property": "orbital make-up of the electronic states", "method": {"name": "r²SCAN+rVV10, with Löwdin's projections of the states", "program": "our DFT code", "known_error": "In our tests on 61 crystals, our DFT code and VASP agreed within 0.05 eV on a centre and 1 point on a share nine times in ten, but another choice of orbitals often changes a share by 10 to 60% of itself, and typically moves a centre by 0.1 eV, or by 0.3 for an early metal's d and 0.7 for a metal's p."}, "notes": ["Our DFT code projects the states on free atoms' orbitals, made orthogonal by Löwdin's method, and our own script averages over energy, so counts and shares are approximate.", "A shell's centre is the mean energy of the middle 80% of its filled states, over all its element's atoms, and its marks are the means around their 10% and 90% points. Its count includes its share of the bonds, so a formally empty shell has one too.", "Energies are from the valence-band top, and states are counted down to −12 eV. A shell may have gaps between its marks, so its centre is a mean and needn't be a level. Weight in a distant band can pull a mark far out, and the centre too.", "The shares of the highest filled and the lowest empty state are means over any states that are degenerate with them. Those within 0.3 eV can differ, since a flatter band nearby can outweigh that state.", "The rest of the states lies in shells that aren't named, such as most elements' outer s, or in no orbital, as between the atoms.", "The remaining notes are on the crystal's structure and ground state.", "In a crystal of molecules, the gap in r²SCAN+rVV10 was typically 35 to 45% narrower than by G₀W₀ in our tests."], "caution": "Some of these results are doubtful; see the notes after them.", "structure": {"cell": {"a": 5.986, "b": 7.166, "c": 8.467, "alpha": 84.48, "beta": 80.77, "gamma": 71.25}, "sites": [["C", "2i", 0.0252, 0.1388, 0.3188], ["C", "2i", 0.0538, 0.6624, 0.6693], ["C", "2i", 0.3006, 0.74, 0.7969], ["H", "2i", 0.0198, 0.4324, 0.382], ["H", "2i", 0.1263, 0.0414, 0.7898], ["H", "2i", 0.1768, 0.0269, 0.3588], ["H", "2i", 0.4476, 0.7313, 0.8589], ["B", "2i", 0.402, 0.3688, 0.7608], ["N", "2i", 0.1318, 0.9051, 0.7619], ["N", "2i", 0.2573, 0.5884, 0.7419], ["Cl", "2i", 0.2551, 0.251, 0.9363], ["Cl", "2i", 0.2942, 0.6513, 0.2042], ["Cl", "2i", 0.4097, 0.2437, 0.5769]], "relaxed_in": "r²SCAN+rVV10", "starting_structure": "a measured one from the Crystallography Open Database"}, "values": {"filled_shells": {"C 2p": {"electrons_per_atom": 2.7, "centre_eV": -4.81, "lower_mark_eV": -9.6, "upper_mark_eV": -0.2}, "H 1s": {"electrons_per_atom": 0.6, "centre_eV": -6.76, "lower_mark_eV": -10.4, "upper_mark_eV": -4.9}, "B 2p": {"electrons_per_atom": 1.4, "centre_eV": -4.53, "lower_mark_eV": -8.2, "upper_mark_eV": -3.7}, "N 2p": {"electrons_per_atom": 3.6, "centre_eV": -6.05, "lower_mark_eV": -10.6, "upper_mark_eV": -1.8}, "Cl 3p": {"electrons_per_atom": 5.3, "centre_eV": -1.99, "lower_mark_eV": -4.7, "upper_mark_eV": -0.8}}, "shares_within_0.3_eV_of_the_valence_band_top_percent": {"C 2p": 82, "Cl 3p": 13, "N 2p": 4, "the rest": 1}, "shares_within_0.3_eV_of_the_conduction_band_bottom_percent": {"C 2p": 52, "N 2p": 32, "B 2p": 4, "Cl 3p": 4, "the rest": 8}, "shares_of_the_highest_filled_state_percent": {"C 2p": 73, "Cl 3p": 22, "N 2p": 4, "the rest": 1}, "shares_of_the_lowest_empty_state_percent": {"C 2p": 50, "N 2p": 30, "B 2p": 6, "Cl 3p": 4, "the rest": 9}}, "ground_state": {"method": "r²SCAN+rVV10", "program": "our DFT code", "energy_above_hull_meV_per_atom": 143, "magnetic_order": "none"}, "notes_on_the_results": {"notes": ["What a shell has below the lowest energy that is counted, as in the 2s bands of N, O and F, is left out, so its count can be short. That limit may run through a band here, so the marks and centres of H 1s and N 2p may depend on it."]}, "run_times": {"this_property": ["Our DFT code, r²SCAN+rVV10 single point with density of states (26 atoms, 60 k-points, 560-point k-mesh for the density of states): 61 s on 16 vCPUs (Intel Xeon)."]}}